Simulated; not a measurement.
{"formula": "AgNO2", "space_group": "Imm2", "property": "Pockels effect", "method": {"name": "r²SCAN perturbation theory for χ⁽²⁾, the Raman tensors and the Born charges, and r²SCAN+rVV10 finite displacements for the vibrations at Γ, in a clamped cell at 0 K and at low optical frequency", "program": "The DFT code, with our own scripts for combining those by Veithen, Gonze and Ghosez's formula", "known_error": "The error of these figures isn't known, since our tests against measurement counted no such run."}, "notes": ["The remaining notes are on the crystal's structure and ground state.", "r²SCAN+rVV10 puts Cu's and Ag's filled d levels too high, so such a compound's gap is typically 0.8 to 1.5 eV too narrow, and can close."], "caution": "Some of these results are doubtful; see the notes after them.", "structure": {"cell": {"a": 3.159, "b": 6.336, "c": 5.115}, "sites": [["Ag", "2a", 0, 0, 0], ["N", "2a", 0, 0, 0.4414], ["O", "4d", 0, 0.1662, 0.5738]], "relaxed_in": "r²SCAN+rVV10", "starting_structure": "a measured one from the Crystallography Open Database"}, "values": {"largest_r_pm_per_V": null, "largest_n3r_pm_per_V": null, "largest_n3r_over_the_permittivity_along_the_field_pm_per_V": null}, "ground_state": {"method": "r²SCAN+rVV10", "program": "dft", "energy_above_hull_meV_per_atom": 103, "magnetic_order": "none"}, "notes_on_the_results": {"notes": ["This run failed a check, so its figures are only in these notes, as calculated, and aren't given as values. A polar vibration, at 29 cm⁻¹, is too near zero to tell whether the crystal would distort, since for such a vibration a real frequency under 29 cm⁻¹ can't be told from an imaginary one. That vibration's kinetic energy is 38% O, 33% N and 29% Ag. The polar vibrations' springs are so weak, above all that of the one at 29 cm⁻¹, that an error of 0.06 eV/Å² in the force constants could change the result by more than a quarter.", "The electrons' response keeps r²SCAN's own gap, which is about 1.5 eV on its k-mesh, though a mesh can miss the band edges. The cell is clamped, as above its acoustic resonances, so the part that a piezoelectric strain adds is left out.", "r in pm/V, with its electrons' and its ions' parts in brackets, and x, y and z along a, b and c: r₅₁ = +6.48 (−0.04, +6.52), r₂₃ = −4.05 (−3.03, −1.02), r₄₂ = −3.32 (−3.74, +0.43), r₃₃ = +1.67 (+2.26, −0.59), r₁₃ = −0.69 (−0.06, −0.63), and symmetry gives the rest.", "The largest coefficient for any polarisation of the light and direction of the field is 6.50 pm/V, for light polarised at θ = 45° from z and φ = 0° from x, and a field at θ = 86° from z and φ = 0° from x. The clamped permittivity along that field is 44.5.", "Of that coefficient, taken as positive, the electrons give +0.04 pm/V and the ions +6.45. The ions' largest part comes from the vibration at 29 cm⁻¹ (+6.42 pm/V, with its kinetic energy 38% on O, 33% on N and 29% on Ag). With the force constants stiffer by an assumed error of 0.06 eV/Å², the largest r would be about 3.35 pm/V. With them as much softer, it could change far more.", "The electrons' refractive index n at low frequency is 1.762 for light polarised along a, 2.274 along b and 2.046 along c. A field E changes the refractive index n by −n³rE/2.", "The product n³r reaches 47.6 pm/V, for light polarised along b and a field along c. There n is 2.274 and r is 4.05 pm/V, of which the electrons give +3.03 pm/V and the ions +1.02. The ions' largest parts come from the vibrations at 261 cm⁻¹ (+1.27 pm/V, with its kinetic energy 52% on O, 30% on Ag and 18% on N) and 1317 cm⁻¹ (−0.43 pm/V, with 52% on N and 48% on O).", "The ratio of n³r to the clamped permittivity along the field reaches 9.70 pm/V, for about the same light and field as n³r. That permittivity is 4.91.", "The remaining notes are on the crystal's structure and ground state.", "In a separate calculation of its elastic constants at 0 K, a strain lowered the structure's energy, so it came out mechanically unstable. These values are for it undistorted.", "Its volume ends 9% smaller and its cell's a ends 10% shorter than in the measured structure from which it began, which is beyond the usual error.", "The crystal's strongest bonds, judged by their lengths, formed chains before its relaxation, and now form a three-dimensional network."]}, "run_times": {"this_property": ["r²SCAN DFPT Raman tensors and χ⁽²⁾ with their ground state (4 atoms, 7×7×7 k-mesh, further k-points of its own for the field's response): 20 s on 16 vCPUs (AMD EPYC).", "r²SCAN+rVV10 finite-difference Γ-point phonons with their ground state (4 atoms, 288 k-points): 20 s on 16 vCPUs (AMD EPYC).", "r²SCAN DFPT permittivity and Born charges with their ground state (4 atoms, 288 k-points, further k-points of its own for the field's response): 52 s on 4 vCPUs (Intel Xeon).", "Together these used 14 vCPU-minutes."]}}